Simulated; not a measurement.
{"formula": "Ag2Cr3NbS8", "space_group": "C2", "property": "effective masses", "method": {"name": "r²SCAN without spin–orbit coupling or phonons, as the bare bands' conductivity masses, averaged over each edge's carriers at 300 K", "program": "The DFT code and BoltzTraP2 26.3.1", "known_error": "We have no test on magnets, whose masses depend strongly on the functional."}, "notes": ["A carrier's mass is the harmonic mean over directions.", "The distance to the next band is the least at one k-point, among the states within 0.1 eV of the edge.", "A density-of-states mass is that of one band with both spins which would hold as many carriers.", "The moments are held in their order, which a real crystal may have lost at 300 K. Another order, even of nearly the same energy, can halve or double a heavy mass.", "The remaining notes are on the crystal's structure and ground state.", "r²SCAN can choose the wrong magnetic order, or give one to a crystal that really has none."], "caution": "Some of these results are doubtful; see the notes after them.", "structure": {"cell": {"a": 12.443, "b": 7.289, "c": 7.247, "beta": 124.69}, "sites": [["Ag", "4c", 0.1299, 0, 0.8757], ["Cr", "2a", 0, 0.4804, 0], ["Cr", "4c", 0.2494, 0.2348, 0.4968], ["Nb", "2b", 0, 0.5196, 0.5], ["S", "4c", 0.0083, 0.719, 0.2501], ["S", "4c", 0.0158, 0.2645, 0.2657], ["S", "4c", 0.2342, 0.4863, 0.2673], ["S", "4c", 0.2386, 0.4806, 0.712]], "relaxed_in": "r²SCAN", "starting_structure": "a calculated one from the Materials Project"}, "values": {"electron_mass_mₑ": 0.66, "electron_masses_by_direction_mₑ": {"at 13° from the normal to the bc plane": 0.38, "along b": 0.92, "at 13° from c": 1.1}, "electron_density_of_states_mass_mₑ": 0.47, "effective_density_of_conduction_states_at_300_K_per_cm3": 8.1e+18, "conduction_bottom_at": "Γ", "distance_to_the_next_conduction_band_of_its_spin_eV": 0.11, "distance_to_the_conduction_bottom_of_the_other_spin_eV": 0.03, "hole_mass_mₑ": 0.58, "hole_masses_by_direction_mₑ": {"at 2° from [10−1]": 0.36, "at 22° from the normal to the ab plane": 0.56, "along b": 1.7}, "hole_density_of_states_mass_mₑ": 0.4, "effective_density_of_valence_states_at_300_K_per_cm3": 6.3e+18, "valence_top_at": "Γ", "distance_to_the_next_valence_band_of_its_spin_eV": 0.24, "distance_to_the_valence_top_of_the_other_spin_eV": 0.11}, "ground_state": {"method": "r²SCAN", "program": "dft", "energy_above_hull_meV_per_atom": 12, "magnetic_order": "ferromagnetic", "kind_of_order_is_decided_in_this_method": false}, "notes_on_the_results": {"notes": ["The gap of these bands, 0.17 eV, is well under HSE06's, 0.51, but HSE06 can overstate the gaps of such compounds, so either may be the nearer.", "The real crystal may be a metal, without these band edges.", "The remaining notes are on the crystal's structure and ground state.", "The magnetic order is undecided, since the lowest states are too close to rank with confidence.", "The gap depends on the order: in r²SCAN and on the same k-points, another state, with opposed spins and no net moment, has a gap that is 0.06 eV wider.", "Calculated moments can open a gap as narrow as this crystal's in one that is really a metal, as r²SCAN's do in TaSe₂, though a real gap may also be wider."]}, "run_times": {"this_property": ["r²SCAN single point with band energies, 6 runs (14 atoms, 144 k-points, spin-polarised): from 34 s (bands at 57 k-points) to 96 s (bands at 320 k-points) on 16 vCPUs, summing to 6.1 min.", "BoltzTraP2, band interpolation and Boltzmann transport (14 atoms, 12 bands, 744 irreducible k-points): 33 s on 4 vCPUs (Intel Xeon).", "Together these used 1.7 vCPU-hours."]}}